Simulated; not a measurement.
{"formula": "LaHfIr2Al", "space_group": "I-4m2", "property": "relaxed structure and formation energy", "method": {"name": "r²SCAN", "program": "dft", "known_error": "On alloys and other crystals with few anions or none in our tests, it missed measured formation enthalpies by 0.05 eV per atom and volumes by 1.5% on average. Its competing phases and elements may have used any of our builds. Put on one zero, their energies agreed within 0.13 meV per atom in nine of ten, but about one magnetic run in fifty ended in another state."}, "notes": ["A learned potential took the relaxation's first steps, and DFT finished it. No distortion of lower symmetry was looked for, except any that an order of spins or orbitals brings, so the crystal may be unstable against one.", "The values with spin–orbit coupling rest on a further run, with no atom moved. All the others leave it out.", "The hull is built from a list of measured and predicted phases of these elements, in the same method. Most of those were relaxed by a learned potential and then loosely by DFT, which in a few left the potential's cell as it was.", "In our tests the cohesive energies of 22 transition metals missed by 0.4 eV per atom on average, and a compound carries its elements' errors in proportion.", "The states at the Fermi level are averaged over about 0.1 eV.", "The formation energy is relative to double hcp La, hcp Hf, fcc Ir and fcc Al.", "Our list of phases has no other structure of this formula, so none was compared."], "values": {"formation_energy_eV_per_atom": -0.944, "energy_above_hull_meV_per_atom": 10, "cohesive_energy_eV_per_atom": 6.57, "band_gap_eV": 0.0, "states_at_fermi_level_per_eV_per_atom": 0.65, "unenhanced_sommerfeld_coefficient_mJ_per_K2_per_mol_of_atoms": 1.52, "density_g_per_cm3": 11.74, "volume_Å3_per_atom": 20.61, "magnetic_order": "none", "formation_energy_with_spin_orbit_eV_per_atom": -0.942, "band_gap_with_spin_orbit_eV": 0.0, "states_at_fermi_level_with_spin_orbit_per_eV_per_atom": 0.64, "dimensions_of_bonding": 3, "is_polar": false, "nearest_neighbours_Å": {"Hf–Ir": 2.63, "Ir–Al": 2.63, "La–Ir": 3.25}, "neighbours": {"La": "8 Ir at 3.25 Å, 4 Hf at 3.61 Å and 4 Al at 3.61 Å", "Hf": "4 Ir at 2.63 Å, 4 Al at 2.96 Å and 4 La at 3.61 Å [distorted cuboctahedron]", "Ir": "2 Hf at 2.63 Å, 2 Al at 2.63 Å, 1 Ir at 2.69 Å and 4 La at 3.25 Å", "Al": "4 Ir at 2.63 Å, 4 Hf at 2.96 Å and 4 La at 3.61 Å [distorted cuboctahedron]"}, "lowest_mixture_of_other_formulas": [{"formula": "La2Ir2Al", "space_group": "C2/c", "share_of_atoms": 0.5, "formation_energy_eV_per_atom": -0.878, "structure_is_from": "Alexandria"}, {"formula": "HfIrAl", "space_group": "Pnma", "share_of_atoms": 0.3, "formation_energy_eV_per_atom": -1.016, "structure_is_from": "OQMD"}, {"formula": "HfIr", "space_group": "Cmcm", "share_of_atoms": 0.2, "formation_energy_eV_per_atom": -1.053, "structure_is_by_analogy": true}], "energy_above_that_mixture_meV_per_atom": 10}, "structure": {"cell": {"a": 4.192, "c": 11.733}, "sites": [["La", "2a", 0, 0, 0], ["Hf", "2c", 0, 0.5, 0.25], ["Ir", "4e", 0, 0, 0.3855], ["Al", "2d", 0, 0.5, 0.75]], "relaxed_in": "r²SCAN", "before_relaxation": {"source": "a calculated one from the Alexandria database", "space_group": "I-4m2", "cell": {"a": 4.194, "c": 11.839}, "sites": [["La", "2a", 0, 0, 0], ["Hf", "2c", 0, 0.5, 0.25], ["Ir", "4e", 0, 0, 0.3856], ["Al", "2d", 0, 0.5, 0.75]]}}, "notes_on_the_results": {"notes": ["No lower state came from starting with parallel spins."]}, "run_times": {"relaxation_and_ground_state": ["The learned potential PET-MAD, first guess at the structure, which DFT may not use (5 atoms): 18 s on 4 vCPUs (AMD EPYC).", "r²SCAN single point, 5 runs (5 atoms): from 8 s (100 k-points, spin-polarised) to 14 s (864 k-points) on 4 vCPUs (AMD EPYC), summing to 54 s.", "r²SCAN relaxation (5 atoms, 400 k-points, 5 steps): 16 s on 4 vCPUs (AMD EPYC).", "r²SCAN single point with band energies (5 atoms, 512 k-points, bands at 187 k-points): 19 s on 4 vCPUs (AMD EPYC).", "r²SCAN single point with density of states (5 atoms, 243 k-points, 1,944-point k-mesh for the density of states): 16 s on 4 vCPUs (AMD EPYC).", "r²SCAN+SOC single point with density of states (5 atoms, 243 k-points, 1,944-point k-mesh for the density of states): 20 s on 16 vCPUs (AMD EPYC).", "Together these used 14 vCPU-minutes."]}}